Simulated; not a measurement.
{"formula": "ScAlCO", "space_group": "R-3m", "property": "surface energy and band edges", "of": {"face": "(0 1 -1 2)", "termination": "Al, with O at 0.34 Å beneath it as cut"}, "method": {"name": "r²SCAN on a slab, with HSE06 for the band edges that are marked so", "program": "dft", "known_error": "In our tests on ten faces, ionisation energies were on average 0.4 eV off in HSE06 and 0.8 in r²SCAN, and up to 1.1 and 1.7 too low (MgO), and seven faces' affinities 0.3 and 0.4 eV off on average, and up to 0.9 and 1.2; the surface energy is untested."}, "notes": ["The cut isn't flat, but goes round some atoms.", "The cut breaks 6.0 Al–C (2.02 Å), 6.0 Sc–C (2.39 Å) and 6.0 Sc–O (2.13 Å) bonds per nm², besides 12.0 Sc–Al (2.88 Å) contacts, for the two new faces together.", "The slab is bare and stoichiometric. A learned potential (PET-OMat) chose its cut and starting positions, from which r²SCAN relaxed it, with its middle held. A reconstruction may have been missed.", "The remaining notes are on the crystal's structure and ground state.", "A real form can lie above another if it is made at high pressure or temperature. DFT can also misrank two forms, as r²SCAN puts rutile above anatase, and hcp Co above bcc."], "structure": {"cell": {"a": 3.27, "c": 30.08}, "sites": [["Sc", "3a", 0, 0, 0], ["Sc", "3b", 0, 0, 0.5], ["Al", "6c", 0, 0, 0.2391], ["C", "6c", 0, 0, 0.1181], ["O", "6c", 0, 0, 0.3002]], "relaxed_in": "r²SCAN", "starting_structure": "a measured one from the Crystallography Open Database", "slab": {"atoms": 48, "thickness_A": 16.7, "surface_cell": {"a": 3.27, "b": 10.2, "gamma": 90.0}}}, "values": {"surface_energy_J_per_m2": 1.61, "ionisation_energy_eV": 3.32, "electron_affinity_eV": 2.7, "ionisation_energy_hse06_eV": 3.54, "electron_affinity_hse06_eV": 2.36, "gap_at_face_eV": 0.62, "tensile_surface_stress_averaged_over_directions_N_per_m": 1.5, "outer_atoms_move_out_from_slab_middle_A": {"Al": -0.35}}, "ground_state": {"method": "r²SCAN", "program": "dft", "energy_above_hull_meV_per_atom": 15, "magnetic_order": "none"}, "notes_on_the_results": {"notes": ["The remaining notes are on the crystal's structure and ground state.", "The crystal lies 15 meV per atom above another structure of this formula, one from the Materials Project in space group P6_3mc.", "At its size, the gap in r²SCAN is typically 20 to 40% too narrow, by our tests, and can be under half the real one."]}, "run_times": {"this_property": ["The learned potential PET-OMat, first guess at the structure, which DFT may not use (8 atoms): 9 s on 4 vCPUs (Intel Xeon).", "The learned potential PET-OMat, screening and relaxations of candidate slabs, 3 runs (at most 128 atoms): from 32 s (1 face) to 5.1 min (13 faces) on 16 vCPUs (AMD EPYC), summing to 6.8 min.", "r²SCAN relaxation in a fixed cell, 9 runs (cell with vacuum): from 18 s (48 atoms, 28 k-points, 4 steps) to 97 s (48 atoms, 48 k-points, 7 steps) on 16 vCPUs (AMD EPYC), summing to 5.9 min.", "r²SCAN single point, 13 runs: from 12 s (32 atoms, 27 k-points, cell with vacuum) to 94 s (48 atoms, 102 k-points, cell with vacuum) on 16 vCPUs (AMD EPYC), summing to 7.8 min.", "r²SCAN single point, 10 runs: from 12 s (8 atoms, 324 k-points) to 33 s (32 atoms, 14 k-points, cell with vacuum) on 4 vCPUs, summing to 3.7 min.", "r²SCAN single point with band energies, 3 runs (cell with vacuum): from 27 s (48 atoms, 27 k-points, bands at 23 k-points) to 65 s (96 atoms, 15 k-points, bands at 17 k-points) on 16 vCPUs (AMD EPYC), summing to 2.0 min.", "r²SCAN single point with band energies, 2 runs (8 atoms, bands at 1 k-point): 5 s (196 k-points) and 6 s (169 k-points) on 4 vCPUs (AMD EPYC).", "HSE06 single point with band energies (8 atoms, 169 k-points, bands at 2 k-points): 12 s on 16 vCPUs (AMD EPYC).", "HSE06 single point, 4 runs (cell with vacuum): from 32 s (32 atoms, 10 k-points) to 2.3 min (64 atoms, 6 k-points) on 16 vCPUs (AMD EPYC), summing to 4.7 min.", "Together these used 7.6 vCPU-hours.", "These runs were for 5 cuts of its faces together."]}}